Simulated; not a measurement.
{"formula": "Ba6N3Se", "space_group": "P2_1/m", "property": "relaxed structure and formation energy", "method": {"name": "r²SCAN+rVV10", "program": "dft"}, "notes": ["The hull is built from a list of measured and predicted phases of these elements, in the same method. Most of those were relaxed by a learned potential and then loosely by DFT, which in a few left the potential's cell as it was.", "The states at the Fermi level are averaged over about 0.1 eV.", "A label such as Ba1 counts that element's sites, in the structure's order.", "The formation energy is relative to bcc Ba, N₂ molecules and trigonal Se.", "Our list of phases has no other structure of this formula, so none was compared."], "caution": "Some of these results are doubtful; see the notes after them.", "values": {"formation_energy_eV_per_atom": -0.986, "energy_above_hull_meV_per_atom": 32, "cohesive_energy_eV_per_atom": 4.03, "band_gap_eV": 0.0, "states_at_fermi_level_per_eV_per_atom": 0.1, "unenhanced_sommerfeld_coefficient_mJ_per_K2_per_mol_of_atoms": 0.24, "density_g_per_cm3": 4.93, "volume_Å3_per_atom": 31.85, "magnetic_order": "ferromagnetic", "kind_of_order_is_decided_in_this_method": false, "net_moment_μB_per_formula_unit": 0.34, "dimensions_of_bonding": 3, "is_polar": false, "nearest_neighbours_Å": {"Ba–N": 2.49, "Ba–Se": 3.31}, "neighbours": {"Ba1": "3 N (1 at 2.61 and 2 at 2.91 Å) and 2 Se at 3.31 Å [BaN₃Se₂ square pyramid]", "Ba2 and Ba3": "3 N at 2.62 to 2.75 Å [BaN₃, with angles of 91, 99, 103 and 104°]", "Ba4": "3 N (1 at 2.49 and 2 at 3.06 Å), 2 Se at 3.37 Å and 1 Ba at 3.38 Å", "Ba5": "3 N (1 at 2.66 and 2 at 2.72 Å) [BaN₃, with angles of 95 and 98°]", "Ba6": "3 N (2 at 2.88 and 1 at 3.16 Å) and 3 Se (2 at 3.33 and 1 at 3.38 Å) [BaN₃Se₃ octahedron, angles 76 to 97°]", "N1 and N3": "6 Ba at 2.61 to 2.91 Å", "N2": "6 Ba (3 at 2.49 to 2.62 and 3 at 3.06 to 3.16 Å)", "Se": "7 Ba at 3.31 to 3.38 Å"}, "lowest_mixture_of_other_formulas": [{"formula": "Ba12N7", "space_group": "P2/m", "share_of_atoms": 0.782, "formation_energy_eV_per_atom": -0.672, "structure_is_from": "our own calculations"}, {"formula": "BaSe", "space_group": "Fm-3m", "share_of_atoms": 0.2, "formation_energy_eV_per_atom": -2.395, "structure_is_from": "the Materials Project"}, {"formula": "BaN2", "space_group": "C2/c", "share_of_atoms": 0.018, "formation_energy_eV_per_atom": -0.758, "structure_is_from": "the Materials Project"}], "energy_above_that_mixture_meV_per_atom": 32}, "structure": {"cell": {"a": 11.415, "b": 4.088, "c": 14.285, "beta": 107.14}, "sites": [["Ba", "2e", 0.0083, 0.25, 0.272], ["Ba", "2e", 0.1411, 0.25, 0.5512], ["Ba", "2e", 0.4566, 0.25, 0.2244], ["Ba", "2e", 0.6336, 0.25, 0.0722], ["Ba", "2e", 0.7086, 0.25, 0.6194], ["Ba", "2e", 0.8269, 0.25, 0.8991], ["N", "2e", 0.2276, 0.25, 0.2501], ["N", "2e", 0.5467, 0.25, 0.8907], ["N", "2e", 0.92, 0.25, 0.5765], ["Se", "2e", 0.1265, 0.25, 0.9098]], "relaxed_in": "r²SCAN+rVV10", "before_relaxation": {"source": "a calculated one from the Alexandria database", "space_group": "P2_1/m", "cell": {"a": 11.714, "b": 4.143, "c": 14.546, "beta": 108.29}, "sites": [["Ba", "2e", 0.0096, 0.25, 0.2711], ["Ba", "2e", 0.1408, 0.25, 0.5511], ["Ba", "2e", 0.4583, 0.25, 0.2232], ["Ba", "2e", 0.6356, 0.25, 0.0714], ["Ba", "2e", 0.7071, 0.25, 0.6184], ["Ba", "2e", 0.832, 0.25, 0.8981], ["N", "2e", 0.2288, 0.25, 0.2501], ["N", "2e", 0.5361, 0.25, 0.8893], ["N", "2e", 0.9204, 0.25, 0.5773], ["Se", "2e", 0.1258, 0.25, 0.9123]]}}, "notes_on_the_results": {"notes": ["DFT reaches this structure both by itself and after a learned potential has taken the relaxation's first steps. No distortion of lower symmetry was looked for, except any that an order of spins or orbitals brings, so the crystal may be unstable against one.", "Through its 3 N and 0 to 3 Se, each Ba shares a face with 0 to 1 Ba, edges with 3 to 10 Ba, and corners with 9 to 12 Ba (Ba–N/Se–Ba 91 to 179°).", "The strongest bonds, judged by their lengths, form a three-dimensional network, which would be layers without the Ba–N bonds of 3.06 Å or more.", "The magnetic order is undecided, since no order with opposed spins was tried. DFT often gives a metal weak moments that the real one lacks, so this one's may not be real.", "Its electrons could fill whole bands, but these overlap the next by at least 1.50 eV."], "on_the_method": {"known_error": "On compounds with a large volume per atom in our tests, it missed measured formation enthalpies by 0.06 eV per atom and volumes by 1.7% on average. Its competing phases and elements may have used any of our builds. Put on one zero, their energies agreed within 0.13 meV per atom in nine of ten, but about one magnetic run in fifty ended in another state."}}, "run_times": {"relaxation_and_ground_state": ["The learned potential PET-MAD, first guess at the structure, which DFT may not use (20 atoms): 16 s on 4 vCPUs (AMD EPYC).", "r²SCAN+rVV10 single point, 7 runs (20 atoms): from 8 s (60 k-points, light settings) to 36 s (144 k-points, spin-polarised) on 16 vCPUs (AMD EPYC), summing to 2.0 min.", "r²SCAN+rVV10 relaxation, 2 runs (20 atoms, spin-polarised): 29 s (24 k-points, 6 steps) and 43 s (60 k-points, 7 steps) on 16 vCPUs (AMD EPYC).", "r²SCAN+rVV10 single point with band energies (20 atoms, 144 k-points, bands at 117 k-points, spin-polarised): 60 s on 16 vCPUs (AMD EPYC).", "Together these used 69 vCPU-minutes."]}}